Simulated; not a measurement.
{"formula": "Eu2I3Br", "space_group": "P3m1", "property": "magnetic ground state among collinear orders", "method": {"name": "r²SCAN+rVV10", "program": "dft", "known_error": "On compounds whose moments are Eu's in our tests, it told rightly whether a magnet has a net moment or is an antiferromagnet in 40 of 65, gave a net moment to 25 of the 51 antiferromagnets, and gave moments to all 6 that have no magnetic order. Its competing phases and elements may have used any of our builds. Put on one zero, their energies agreed within 0.13 meV per atom in nine of ten, but about one magnetic run in fifty ended in another state."}, "notes": ["The moments are spins alone, and a site's is that within a sphere whose radius is about 0.4 of its atom's shortest bond.", "A label such as Eu1 counts that element's sites, in the structure's order.", "The values with spin–orbit coupling rest on a further run, with no atom moved and the spins started along c. All the others leave it out.", "r²SCAN can make the volume of a compound of divalent Eu 5% too small.", "r²SCAN puts europium's filled 4f states too high, so the real gap may be much wider than r²SCAN's.", "With spin–orbit coupling a gap in r²SCAN+rVV10 is usually too narrow, so it needn't be nearer the real one than the gap without."], "caution": "Some of these results are doubtful; see the notes after them.", "structure": {"cell": {"a": 4.607, "c": 26.904}, "sites": [["Eu", "1a", 0, 0, 0], ["Eu", "1a", 0, 0, 0.262], ["Eu", "1b", "1/3", "2/3", 0.4761], ["Eu", "1b", "1/3", "2/3", 0.7382], ["I", "1a", 0, 0, 0.5451], ["I", "1a", 0, 0, 0.8065], ["I", "1b", "1/3", "2/3", 0.0684], ["I", "1c", "2/3", "1/3", 0.1933], ["I", "1c", "2/3", "1/3", 0.67], ["I", "1c", "2/3", "1/3", 0.9319], ["Br", "1b", "1/3", "2/3", 0.3168], ["Br", "1c", "2/3", "1/3", 0.422]], "relaxed_in": "r²SCAN+rVV10", "starting_structure": "a calculated one from the Open Quantum Materials Database"}, "values": {"magnetic_order": "ferromagnetic", "kind_of_order_is_decided_in_this_method": false, "net_moment_μB_per_formula_unit": 14.0, "magnetisation_T": 0.66, "site_moments_μB": {"Eu1": 6.93, "Eu2": 6.9, "Eu3": 6.9, "Eu4": 6.93, "I1": -0.03, "I2": -0.04, "I3": -0.04, "I4": -0.04, "I5": -0.04, "I6": -0.04}, "with_spin_orbit": {"sizes_of_spin_moments_μB": {"Eu": 6.89}, "net_spin_moment_μB_per_formula_unit": 13.96}, "without_it_on_the_same_k_points": {"sizes_of_spin_moments_μB": {"Eu": 6.91}, "net_spin_moment_μB_per_formula_unit": 14.0}}, "ground_state": {"method": "r²SCAN+rVV10", "program": "dft", "energy_above_hull_meV_per_atom": 40}, "notes_on_the_results": {"notes": ["The lowest orders that were compared lie within 1 meV per magnetic atom of each other, so in this method the crystal would order only below about 10 K, if at all, unless other pairs of spins couple more strongly.", "The crystal's relaxation moved far from the starting structure.", "The magnetic order is undecided, since the lowest states are too close to rank with confidence. One of them has opposed spins and no net moment, and the values are for another.", "This is the lowest state found from 38 collinear starts. With the full k-points, and relaxed only where that promised a gain, the best other state, in which the share of pairs that are opposed is all of Eu1–Eu2 at 7.05 Å, all of Eu3–Eu4 at 7.05 Å and none of Eu1–Eu4 at 7.53 Å, lies within 0.1 meV per Eu of it."]}}